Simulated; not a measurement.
{"formula": "Pd2OF2", "space_group": "I4_1/amd", "property": "phonon spectrum", "method": {"name": "harmonic phonons by finite displacements in r²SCAN", "program": "Our DFT code for the forces and phonopy 4.13 for the interpolation, with our own scripts for the force constants and sums", "known_error": "In our tests of r²SCAN, 11 of 136 crystals with a measured structure had an imaginary mode, and in 7 crystals whose lowest mode was at 20i to 73i cm⁻¹, VASP's lay within 9 cm⁻¹ of it."}, "notes": ["The LO–TO splitting is from Born charges and ε∞ found by perturbation theory in our DFT code with r²SCAN.", "The optical frequencies at Γ are without the shift of the longitudinal modes.", "The zone's boundary is listed only where a wave doubles the cell.", "A negative frequency is an imaginary one.", "Wavevectors q are in the reciprocal axes of the conventional cell.", "The remaining notes are on the crystal's structure and ground state.", "In our tests on compounds of Rh, Ir, Pd, Pt or Au with oxygen or a halogen, the gap in r²SCAN was typically 30 to 50% narrower than HSE06's, which may itself be too wide."], "caution": "Some of these results are doubtful; see the notes after them.", "structure": {"origin_choice": 2, "cell": {"a": 6.005, "c": 10.413}, "sites": [["Pd", "8c", 0, 0, 0], ["O", "4a", 0, 0.75, 0.125], ["F", "8e", 0, 0.25, 0.1309]], "relaxed_in": "r²SCAN", "starting_structure": "a calculated one from the Open Quantum Materials Database"}, "values": {"has_imaginary_modes": null, "highest_frequency_cm-1": 703, "optical_frequencies_at_gamma_cm-1": [26, 26, 93, 93, 108, 159, 171, 193, 193, 208, 208, 239, 293, 370, 370, 372, 387, 419, 419, 484, 488, 512, 512, 621, 621, 622, 695], "highest_longitudinal_frequency_at_gamma_cm-1": 703, "frequencies_at_zone_boundary_cm-1": {"q = (0, 0, 1)": [-10, -10, 29, 29, 92, 92, 122, 122, 132, 132, 177, 177, 203, 203, 264, 264, 371, 371, 377, 377, 416, 416, 494, 494, 532, 532, 587, 587, 668, 668], "q = (1/2, 0, 1/2)": [18, 21, 44, 86, 88, 98, 124, 134, 143, 156, 160, 180, 197, 199, 208, 277, 371, 378, 384, 390, 418, 451, 458, 490, 545, 550, 578, 608, 643, 678], "q = (1/2, 1/2, 0)": [55, 55, 92, 92, 100, 100, 138, 138, 153, 153, 162, 162, 170, 170, 234, 234, 379, 379, 393, 393, 453, 453, 456, 456, 561, 561, 584, 584, 658, 658]}, "dispersion_cm-1": {"(ζ, 0, 0)": {"ζ = 0": [0, 0, 0, 26, 26, 93, 94, 108, 159, 171, 193, 198, 208, 213, 239, 293, 370, 370, 372, 387, 419, 445, 484, 488, 512, 512, 621, 622, 634, 695], "ζ = 1/2*": [13, 20, 60, 74, 84, 90, 127, 134, 141, 153, 165, 191, 196, 199, 208, 274, 371, 378, 380, 397, 418, 451, 461, 489, 540, 550, 578, 612, 644, 677], "ζ = 1": [-10, -10, 29, 29, 92, 92, 122, 122, 132, 132, 177, 177, 203, 203, 264, 264, 371, 371, 377, 377, 416, 416, 494, 494, 532, 532, 587, 587, 668, 668]}, "(ζ, ζ, 0)": {"ζ = 0": [0, 0, 0, 26, 26, 93, 94, 108, 159, 171, 193, 198, 208, 213, 239, 293, 370, 370, 372, 387, 419, 445, 484, 488, 512, 512, 621, 622, 634, 695], "ζ = 1/4*": [27, 50, 55, 65, 67, 102, 107, 123, 155, 162, 170, 187, 192, 214, 215, 271, 372, 378, 380, 393, 427, 445, 475, 477, 530, 540, 599, 620, 635, 682], "ζ = 1/2": [55, 55, 92, 92, 100, 100, 138, 138, 153, 153, 162, 162, 170, 170, 234, 234, 379, 379, 393, 393, 453, 453, 456, 456, 561, 561, 584, 584, 658, 658]}, "(0, 0, ζ)": {"ζ = 0": [0, 0, 0, 26, 26, 93, 93, 108, 159, 171, 193, 193, 208, 208, 251, 293, 370, 370, 372, 387, 419, 419, 488, 488, 512, 512, 621, 621, 622, 703], "ζ = 1/2*": [14, 14, 25, 25, 64, 94, 94, 115, 151, 159, 187, 187, 204, 204, 254, 281, 369, 369, 374, 383, 417, 417, 491, 492, 521, 521, 606, 606, 637, 694], "ζ = 1": [-10, -10, 29, 29, 92, 92, 122, 122, 132, 132, 177, 177, 203, 203, 264, 264, 371, 371, 377, 377, 416, 416, 494, 494, 532, 532, 587, 587, 668, 668]}}, "density_of_states": {"bin_width_cm-1": 40, "percent_of_modes": [4, 9, 10, 10, 11, 5, 3, 0, 0, 13, 5, 6, 3, 6, 5, 3, 5, 1], "percent_imaginary": "<0.1"}, "mean_frequency_cm-1": null, "zero_point_energy_meV_per_atom": null, "vibrational_entropy_J_per_K_mol_atoms": null, "isochoric_heat_capacity_J_per_K_mol_atoms": null}, "ground_state": {"method": "r²SCAN", "program": "our DFT code", "energy_above_hull_meV_per_atom": 109, "magnetic_order": "none"}, "notes_on_the_results": {"notes": ["The force constants are from frozen waves at 4 distinct wavevectors, on a superlattice that is at least 12 Å across. One more wave was calculated, where the interpolation was imaginary.", "It isn't settled whether any mode is imaginary. The lowest calculated mode is 10i cm⁻¹ at the zone-boundary point q = (0, 0, 1). That mode's stiffness is within the calculation's noise of zero. It has 97% of its kinetic energy on F, and moves the atoms mostly perpendicular to c. F moves furthest.", "The sums over the modes don't count as values, since they need every mode to be real, which is in doubt. With every imaginary mode taken as a real one of the same size, the sums over the zone give a mean frequency of 303 cm⁻¹, a zero-point energy of 56.4 meV per atom, and at 298 K an entropy of 25.8 and a heat capacity of 20.1 J/(K·mol of atoms). The lowest gap in the spectrum runs from 293 to 369 cm⁻¹.", "The dispersion's lines are in the reciprocal axes of the conventional cell, and run from Γ up to the wave that doubles the primitive cell. A point with * is interpolated, which is least sure for the lowest branches, and can make a real mode imaginary. At ζ = 0 the longitudinal modes have their shift for that direction. Here the interpolation may well make the lowest modes too soft.", "The remaining notes are on the crystal's structure and ground state.", "The crystal's relaxation began in space group Fddd with 10 atoms in the primitive cell, and ended within 0.03 Å of the higher symmetry of space group I4_1/amd."]}, "run_times": {"this_property": ["Our DFT code, r²SCAN single point, 10 runs (10 atoms): from 9 s (5×5×5 k-mesh) to 26 s (128 k-points) on 4 vCPUs (AMD EPYC), summing to 3.6 min.", "Our DFT code, r²SCAN single point, 21 runs: from 14 s (20 atoms, 64 k-points) to 37 s (50 atoms, 25 k-points) on 16 vCPUs, summing to 6.7 min.", "Our DFT code, r²SCAN DFPT permittivity and Born charges with their ground state (10 atoms, 5×5×5 k-mesh, further k-points of its own for the field's response): 20 s on 16 vCPUs (AMD EPYC).", "phonopy, phonon spectrum and thermal properties from given force constants (10 atoms): 2 s on 4 vCPUs (AMD EPYC).", "phonopy, phonon density of states from given force constants (10 atoms): 2 s on 4 vCPUs (AMD EPYC).", "phonopy, phonon dispersion from given force constants (10 atoms): 2 s on 4 vCPUs (AMD EPYC).", "Together these used 2.1 vCPU-hours."]}}